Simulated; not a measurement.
{"formula": "Mg2TiO4", "space_group": "P4_122", "property": "barrier to an atom's migration", "of": {"atom": "O", "mechanism": "interstitial", "path": "the easiest"}, "method": {"name": "r²SCAN in a supercell, on paths from nudged elastic bands in the learned potential PET-MAD", "program": "The DFT code, with UPET 0.3.1 and ASE 3.30 for the paths", "known_error": "For insulators' own interstitials we have compared only four barriers with measurements, and plain r²SCAN was 0.2 to 0.4 eV too low for F in three fluorites, and 0.06 for Ag in AgBr."}, "notes": ["The barrier is the least energy, above the lowest form of one isolated interstitial, at which the hops that were found join into an endless path. The energy to make the interstitial, its binding to other defects, and zero-point motion are left out.", "The supercell has 56 atoms and repeats every 8.5 Å, with the crystal's lattice held. The supercell is neutral, but its interstitial may pass charge to the crystal's bands, and a real one may be charged.", "The potential's own figures, the hops' lengths, the neighbours at the saddle and the size corrections come from structures that the learned potential PET-MAD relaxed and DFT didn't. The potential was trained on r²SCAN.", "Each energy has its own size correction, for the strain between the defect and its periodic copies, which the potential finds in a cell of 280 atoms.", "For such a defect a potential can be much farther from DFT than for a simple ion in a salt.", "An element's sites are numbered in the order in which the structure lists them.", "The search follows a limited number of forms and hops, and can miss a lower path.", "Fixed settings of the search for hops, unless a run says otherwise: BFGS relaxes the defect's forms to 0.015 eV/Å or for 150 steps, whichever comes first. Each hop is first relaxed halfway along, in up to 5 of the roomiest ways past the atoms in between. Only hops that may bear on a barrier, and a few more, get a band, by one of those ways. Another way gets one only if its middle lies below that band's top, so a lower way can be missed. A band starts with 5 to 9 images between its ends, and has springs of 1 eV/Å² and the improved tangent. FIRE moves it to 0.3 eV/Å or for 25 steps, and then, with its top image climbing and looser limits for the others, to 0.04 eV/Å or for 80 steps. A band that passes a resting place is split there. A top image that hasn't settled is then moved on its own, by BFGS. A hop is given up if its ends relax to other places, if over 0.12 eV/Å is left on its top image, or if an atom jumps over 2.2 Å between images. In a larger cell BFGS relaxes each form and saddle to 0.01 eV/Å or for 110 steps, with a saddle kept from moving along its unstable mode, or along its band if none is found. It counts as lost there if its fastest atom's distance to one of its 4 nearest neighbours changes by over 0.3 Å. Any band still running 120 minutes into the search is stopped, and so is any relaxation at 180 minutes.", "Fixed settings of the denser bands in PET-MAD: up to 12 hops that still have no saddle, and may decide the easiest path or the barrier that was asked for, get such bands from two starts, and keep the lower. Those have 7 to 35 images between their ends, whatever number the run has set, and springs of 5 eV/Å². FIRE moves them whole for up to 250 steps, and only then do their top images climb, by BFGS. They are given up 220 minutes into the search, and in this potential the search's other two limits on time are 180 minutes longer than usual.", "Fixed settings of DFT's correction of a hop: it takes up to 10 quasi-Newton steps, which start from the potential's force constants and move no atom over 0.2 Å. They end once the next is predicted to change the energy by under 0.02 eV, or 0.06 after the last that is allowed, and that change is added. A saddle whose first forces reach 0.15 eV/Å (rms) is also tested by a step off it, if any step is left.", "The remaining notes are on the crystal's structure and ground state.", "In a wide-gap oxide of Ti, V, Nb, Ta, Mo or W, the gap in r²SCAN is typically 0 to 15% below the measured edge of absorption, by our tests."], "structure": {"cell": {"a": 5.978, "c": 8.396}, "sites": [["Mg", "4a", 0, 0.2485, 0], ["Mg", "4c", 0.2521, 0.2521, 0.375], ["Ti", "4b", 0.5, 0.2365, 0], ["O", "8d", 0.0266, 0.2627, 0.7523], ["O", "8d", 0.2607, 0.4831, 0.9834]], "relaxed_in": "r²SCAN", "starting_structure": "a calculated one from the Materials Cloud three-dimensional crystals database, as copied in the data set Massive Atomic Diversity"}, "values": {"barrier_eV": 0.33, "path_crosses_the_crystal": "along c", "hops_calculated_in_DFT": [{"between": "form A and form D", "length_Å": 1.08, "direction": "along ⟨111⟩", "saddle_above_the_lowest_form_eV": 0.31}, {"between": "form A and form D", "atoms_move_in_step": false, "atoms_move_by_Å": [1.83, 0.81, 0.8], "saddle_above_the_lowest_form_eV": 0.33}], "energy_above_the_lowest_form_eV": {"form A": 0.0, "form B": 0.03, "form D": 0.19}, "neighbours_of_the_atom_that_moves_fastest_at_the_saddle": {"at_the_limiting_saddle": "1 Mg at 1.92 Å, 1 Ti at 1.95 Å and 1 O at 1.47 Å", "nearest_other_atom_there": "O at 2.46 Å", "nearest_Mg_there_had_they_not_moved": "1.74 Å", "nearest_Mg_when_it_is_on_its_lattice_site": "3 at 1.98 to 2.09 Å"}, "size_correction_in_the_barrier_eV": -0.01, "by_the_learned_potential_alone": {"barrier_eV": 0.36, "energies_along_the_limiting_hop_without_size_correction_eV": [0.0, 0.03, 0.07, 0.15, 0.04, 0.18, 0.37, 0.26, 0.17]}}, "ground_state": {"method": "r²SCAN", "program": "dft", "energy_above_hull_meV_per_atom": 5, "magnetic_order": "none"}, "notes_on_the_results": {"notes": ["As the potential relaxes it, without DFT, the interstitial can rest in several forms. Form A is a pair of O atoms 1.49 Å apart, in place of one on a site of O1. Form B, which is 0.04 eV higher, is at (0.30, 0.07, 0.10), with 1 Ti at 1.96 Å, 2 Mg at 2.05 to 2.27 Å and 1 O at 1.50 Å. Form C, which is 0.18 eV higher, is at (0.47, 0.12, 0.24), with 2 Mg at 1.99 to 2.03 Å, 1 Ti at 2.09 Å and 1 O at 1.49 Å. Form D, which is 0.19 eV higher, is a pair of O atoms 1.51 Å apart, in place of one on a site of O1. Form E is 0.24 eV higher and F is 0.32 eV higher.", "For the lowest interstitial, the limiting saddle, the other forms and the other saddle, DFT's energy is that of a structure which the potential relaxed and DFT didn't, since DFT's forces on it were already small.", "In the potential, and before any correction for the cell's size, the limiting hop has a resting place on the way, 0.33 eV below the saddle.", "The interstitial and the saddle were both started with a spin, and ended with none.", "On the potential's interstitial and saddle, r²SCAN found forces of 0.08 eV/Å (rms), for which the change from relaxing, under 0.02 eV, was only estimated.", "Of 59 candidate hops, the potential has a finished band for 38. The search dropped 6 of the 59 beforehand, for lying over about 5 eV halfway or for sliding to another resting place. With no correction for the cell's size, it has the limiting hop's top at 0.37 eV. The lowest hops that this calculation left to the potential are one from form A to form B, of 0.80 Å, with its top at 0.24 eV; one from form A to form D, in which 3 atoms move, but not in step, by 2.28, 0.81 and 0.80 Å, at 0.34 eV; one from form B to form D, in which 2 atoms move together, by 1.19 and 0.85 Å, at 0.37 eV. Those with no finished band include one from form D to form E, in which 3 atoms move, by 1.86, 0.85 and 0.81 Å, whose roughly relaxed middle lies at 0.41 eV.", "Joining hops into one network in all three directions takes 0.84 eV, by a calculation that rests partly on structures which only the potential PET-OMat relaxed.", "In the supercell the potential has 0.37 eV for the saddle that limits its own easiest path, and on the same structures, with no atom moved, a second potential, PET-OMat, has 0.34 eV."]}, "run_times": {"this_property": ["The learned potential PET-MAD, relaxations and nudged elastic bands for an interstitial's hops, then single points of the smaller cell in PET-OMat (57 atoms, at least 38 paths, minima and saddles relaxed again with 281 atoms): 3.7 h on 16 vCPUs (AMD EPYC).", "The learned potential PET-MAD, finite-difference Hessian to precondition DFT's steps, 5 runs (57 atoms): 40 to 48 s each on 4 vCPUs (Intel Xeon), summing to 3.7 min.", "r²SCAN single point, 5 runs (57 atoms, 1 k-point, spin-polarised): 20 to 29 s each on 4 vCPUs (AMD EPYC), summing to 2.0 min.", "Together these used 60 vCPU-hours."]}}